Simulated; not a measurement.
{"formula": "La3Ir2", "space_group": "R-3", "property": "surface energy and work function", "of": {"face": "(0 0 0 1)", "termination": "half a plane of La, with 3 La at 1.28 Å beneath it as cut"}, "method": {"name": "r²SCAN on a slab", "program": "dft", "known_error": "In our r²SCAN tests, work functions were 0.2 eV too low on average and up to 0.7 (37 faces of 16 crystals), and five elements' mean surface energies within 21% of measurement; compounds' are untested."}, "notes": ["The surface stress is rough: in our test on one face of a metal, it went from 0.8 to 1.9 N/m with the mesh and the thickness.", "The cut leaves half of one plane on each side, and a face that ends in a whole plane can have very different values.", "The cut breaks 13.1 La–Ir (3.01 to 3.10 Å) and 10.2 La–La (3.45 to 3.78 Å) bonds per nm², for the two new faces together.", "The slab is bare and stoichiometric. A learned potential (PET-OMat) chose its cut and starting positions, from which r²SCAN relaxed it. A reconstruction may have been missed, and no other thickness was tried.", "The values leave out spin–orbit coupling."], "caution": "Some of these results are doubtful; see the notes after them.", "structure": {"cell": {"a": 8.914, "c": 17.447}, "sites": [["La", "3a", 0, 0, 0], ["La", "6c", 0, 0, 0.1977], ["La", "18f", 0.0127, 0.2661, 0.5931], ["Ir", "18f", 0.0168, 0.6162, 0.5717]], "relaxed_in": "r²SCAN", "starting_structure": "a calculated one from the Materials Project", "slab": {"atoms": 60, "thickness_A": 11.6, "surface_cell": {"a": 8.91, "b": 15.44, "gamma": 90.0}}}, "values": {"surface_energy_J_per_m2": 0.87, "work_function_eV": 2.6, "tensile_surface_stress_averaged_over_directions_N_per_m": 1.1, "outer_atoms_move_out_from_slab_middle_A": {"La": 0.03}}, "ground_state": {"method": "r²SCAN", "program": "dft", "energy_above_hull_meV_per_atom": 10, "magnetic_order": "none"}, "notes_on_the_results": {"notes": ["The slab loses the crystal's weak moments, of up to 0.02 μB, so its energy is counted from the crystal without them. A run can lose moments even where they would lower its energy, so a slab with moments may be lower.", "Another cut of this face gives 0.88 J/m², as the mean of its two sides."]}, "run_times": {"this_property": ["The learned potential PET-OMat, first guess at the structure, which DFT may not use (15 atoms): 9 s on 4 vCPUs (AMD EPYC).", "The learned potential PET-OMat, screening and relaxations of candidate slabs, 3 runs (at most 96 atoms): from 44 s (1 face) to 4.8 min (15 faces) on 16 vCPUs, summing to 6.4 min.", "r²SCAN relaxation in a fixed cell, 3 runs (spin-polarised, cell with vacuum): from 2.5 min (30 atoms, 25 k-points, 6 steps) to 24 min (60 atoms, 15 k-points, 7 steps) on 16 vCPUs (AMD EPYC), summing to 31 min.", "r²SCAN relaxation in a fixed cell (75 atoms, 12 k-points, spin-polarised, cell with vacuum, 7 steps): 11 min on 32 vCPUs (AMD EPYC).", "r²SCAN single point, 10 runs: from 47 s (30 atoms, 49 k-points, cell with vacuum) to 21 min (75 atoms, 20 k-points, spin-polarised, cell with vacuum) on 16 vCPUs (AMD EPYC), summing to 65 min.", "Together these used 33 vCPU-hours.", "These runs were for 4 cuts of its faces together."]}}